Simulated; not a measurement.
{"formula": "La2Ti2O7", "space_group": "P2_1", "property": "relaxed structure and ground state", "method": {"name": "HSEsol", "program": "dft", "in_general": "The crystal is relaxed with density functional theory in a plane-wave PAW code, using HSEsol, a hybrid of PBEsol with a quarter of exact exchange at short range, with spin. DFT starts from a learned potential's guess (PET-MAD or PET-OMat) where that lies near the starting structure, and from the starting structure too where the guess goes far. A few collinear magnetic orders are tried wherever a moment survives, and the relaxation keeps the starting symmetry unless such an order lowers it. All this is at 0 K, for perfectly ordered crystals, without zero-point energy, spin–orbit coupling, a Hubbard U or long-range dispersion forces. Here r²SCAN relaxes each crystal first and searches its magnetic orders. HSEsol then relaxes it again on a coarser k-mesh, and its energy is corrected to the usual mesh by the change that r²SCAN shows between the two. In HSE06, where we tested it, that leaves an error of about 2 meV per atom in an insulator, and up to 20 in a metal. Where both functionals give a crystal no moments and a gap of over 0.15 eV, and r²SCAN shows that the coarser mesh displaces its structure, that is corrected in the same way.", "caveats": ["HSEsol keeps HSE06's screening length, which HSE06's authors chose partly by its agreement with 13 solids' measured band gaps, and this crystal may have been among them."]}, "values": {"volume_Å3_per_atom": 12.32, "density_g_per_cm3": 5.95, "formation_energy_eV_per_atom": -3.585, "band_gap_eV": 4.48, "least_direct_gap_eV": 4.51, "magnetic_order": "none"}, "structure": {"cell": {"a": 7.706, "b": 5.492, "c": 12.951, "beta": 98.57}, "sites": [["La", "2a", 0.1472, 0, 0.0802], ["La", "2a", 0.2265, 0.5857, 0.4022], ["La", "2a", 0.2791, 0.0917, 0.6145], ["La", "2a", 0.3505, 0.5485, 0.8882], ["Ti", "2a", 0.0313, 0.5806, 0.618], ["Ti", "2a", 0.0772, 0.0547, 0.8217], ["Ti", "2a", 0.4172, 0.55, 0.1747], ["Ti", "2a", 0.4728, 0.0819, 0.3802], ["O", "2a", 0.0323, 0.3244, 0.516], ["O", "2a", 0.0295, 0.8883, 0.6864], ["O", "2a", 0.0861, 0.7937, 0.908], ["O", "2a", 0.1028, 0.3766, 0.7244], ["O", "2a", 0.1227, 0.2742, 0.9292], ["O", "2a", 0.1742, 0.6319, 0.1959], ["O", "2a", 0.2237, 0.0449, 0.3938], ["O", "2a", 0.2731, 0.6536, 0.5929], ["O", "2a", 0.3272, 0.0139, 0.8077], ["O", "2a", 0.3826, 0.2776, 0.1036], ["O", "2a", 0.4047, 0.7633, 0.0616], ["O", "2a", 0.438, 0.3939, 0.3155], ["O", "2a", 0.4765, 0.3233, 0.5183], ["O", "2a", 0.4906, 0.8842, 0.272]], "relaxed_in": "HSEsol", "starting_structure": "a measured one from the Crystallography Open Database", "before_relaxation": {"space_group": "P2_1", "cell": {"a": 7.8, "b": 5.546, "c": 13.011, "beta": 98.6}, "sites": [["La", "2a", 0.1475, 0, 0.0836], ["La", "2a", 0.2259, 0.587, 0.4007], ["La", "2a", 0.2789, 0.0913, 0.6138], ["La", "2a", 0.3502, 0.5387, 0.8909], ["Ti", "2a", 0.032, 0.5783, 0.6191], ["Ti", "2a", 0.078, 0.0467, 0.8228], ["Ti", "2a", 0.4167, 0.5438, 0.1737], ["Ti", "2a", 0.4729, 0.0815, 0.38], ["O", "2a", 0.03, 0.3173, 0.516], ["O", "2a", 0.033, 0.8813, 0.687], ["O", "2a", 0.089, 0.7873, 0.909], ["O", "2a", 0.098, 0.3723, 0.726], ["O", "2a", 0.121, 0.2633, 0.932], ["O", "2a", 0.175, 0.6203, 0.2], ["O", "2a", 0.224, 0.0423, 0.391], ["O", "2a", 0.275, 0.6433, 0.59], ["O", "2a", 0.327, 0.0183, 0.812], ["O", "2a", 0.387, 0.2723, 0.102], ["O", "2a", 0.401, 0.7523, 0.06], ["O", "2a", 0.441, 0.3863, 0.311], ["O", "2a", 0.479, 0.3153, 0.52], ["O", "2a", 0.483, 0.8783, 0.271]]}}, "measured": ["Measured at an unlisted temperature: a = 7.800 Å, b = 5.546 Å, c = 13.011 Å and β = 98.60° (Gasperin, Acta Crystallographica B, 1975; COD 1001022). The relaxed volume is 2.6% smaller. In the measured cell, the relaxed fractional coordinates put every atom within 0.08 Å of its measured place."], "notes_on_the_results": {"notes": ["Relaxed La₂Ti₂O₇: space group P2_1, 44 atoms in the primitive cell, 12.32 Å³ per atom, 5.95 g/cm³", "Neighbours: La1 has 7 O at 2.35 to 2.51 Å. La2 has 10 O at 2.36 to 2.97 Å [2 more O at 3.23 to 3.27 Å]. La3 has 9 O at 2.42 to 2.84 Å [3 more O at 3.09 to 3.11 Å]. La4 has 8 O at 2.40 to 2.80 Å [2 more O at 3.11 to 3.14 Å]. Ti1 and Ti2 have 6 O at 1.80 to 2.20 Å [TiO₆ octahedron, uneven bonds, angles 79 to 103°]. Ti3 and Ti4 have 6 O (5 at 1.76 to 2.00 and 1 at 2.22 to 2.25 Å) [TiO₆ octahedron, uneven bonds, angles 79 to 103°]. O1 and O13 have 2 Ti (1 at 1.93 and 1 at 2.19 to 2.22 Å) (164 to 165° apart) and 3 La at 2.46 to 2.73 Å. O2, O6, O8, O9 and O12 have 2 Ti at 1.91 to 2.00 Å (141 to 163° apart) and 2 La at 2.36 to 2.76 Å. O3, O5 and O11 have 1 Ti at 1.81 to 1.87 Å and 3 La at 2.41 to 2.52 Å. O4 and O14 have 2 Ti (1 at 1.79 to 1.80 and 1 at 2.20 to 2.25 Å) (153 to 154° apart) and 2 La at 2.63 to 2.80 Å. O7 has 2 Ti at 1.96 Å (165° apart) and 3 La (1 at 2.52, 1 at 2.84 and 1 at 2.97 Å). O10 has 1 Ti at 1.76 Å and 2 La at 2.35 and 2.40 Å. The shortest La–Ti distance is 3.30 Å, Ti–Ti 3.68 Å and La–La 3.84 Å.", "Formation energy: −3.585 eV per atom, from double hcp La (space group P6_3/mmc), ω-Ti (space group P6/mmm, ferrimagnetic in the lowest state that our search found in HSEsol, unlike the real metal; HSEsol puts this form 27 meV per atom lower than hcp Ti) and O₂ molecules.", "Magnetism: no moments.", "r²SCAN had relaxed the crystal to 12.73 Å³ per atom.", "Band gap (HSEsol): 4.48 eV, indirect, from a point near k = (0, 0.17, 0) to Γ. At their nearest, the two edges' k-points lie 0.19 Å⁻¹ apart. The least direct gap is 4.51 eV, at Γ. On this structure r²SCAN's gap is 3.36 eV, and its least direct gap is 3.39 eV. Here k is in the reciprocal axes of the conventional cell."]}, "run_times": {"this_calculation": ["The learned potential PET-MAD, first guess at the structure, which DFT may not use (44 atoms): 22 s on 4 vCPUs (AMD EPYC).", "r²SCAN single point, 3 runs (44 atoms): from 27 s (18 k-points, spin-polarised) to 70 s (80 k-points) on 16 vCPUs, summing to 2.2 min.", "r²SCAN single point (44 atoms, 9 k-points): 14 s on 4 vCPUs (AMD EPYC).", "r²SCAN relaxation (44 atoms, 18 k-points, 7 steps): 21 s on 16 vCPUs (AMD EPYC).", "HSEsol relaxation (44 atoms, 9 k-points, 11 steps): 17 min on 16 vCPUs (AMD EPYC).", "r²SCAN single point with band energies, 2 runs (44 atoms, 18 k-points): 22 s (bands at 15 k-points) and 2.0 min (bands at 72 k-points) on 16 vCPUs.", "HSEsol single point with band energies (44 atoms, 12 k-points, bands at 1 k-point): 5.1 min on 16 vCPUs (AMD EPYC).", "Together these used 7.1 vCPU-hours."]}}